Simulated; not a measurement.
{"what": "The least recoil energy that knocks MoCl off a surface, as in sputtering and in the ion step of plasma atomic layer etching", "surface": "bare Mo(100), then modified (added Cl: 4 in the cell, or 5.1 per nm²)", "kick": "It's given to the group MoCl, led by its Mo, with ligands that it shared with its neighbours, along the outward normal. All its atoms get the same velocity, whereas a real collision usually hits one. Of a recoil of the Mo alone, only 73% would be the motion of the group as a whole, so its threshold could be quite different.", "series": "Other records change the material, its ending, the modifier, its coverage, the kicked atoms or the angle.", "method": "Born–Oppenheimer molecular dynamics in plane-wave PAW DFT, with r²SCAN in VASP, a cutoff of 400 eV and no dipole correction. It has a shifted 2×2 mesh, Gaussian smearing of 0.2 eV, whose free energy it follows, and the PAW files Cl and Mo.", "search": "The kicked atoms are given one common velocity, and the rest start still, at 0 K. Velocity Verlet moves them on VASP's forces, with no thermostat and a time step that keeps each move under about 0.1 Å. As bonds stretch, the electrons are solved again from spin-polarised starts, and a lower state is taken. A trial near the threshold then goes back to about where that state became the lower. The energy that it still gains is added to the outward motion of the kicked atoms and their ligands. A trial ends once the leading atom has turned back, or has come clear, with whatever it carries, by 2.5 Å more than the covalent radii's sum and at least 4 Å, or by 0.8 Å less once it's over the whole slab and pulled by under 0.2 eV/Å. One that does neither in 1.6 ps or 700 steps, or that nears the slab's next image, counts as not leaving. One that is clear counts as leaving if it has energy to spare. That is its kinetic energy along the normal, less the binding that remains and the numerical drift of the total energy, of which a hot molecule, or one with atoms that weren't kicked, is charged only its rise's share. The binding comes from the slab and the fragment calculated apart, each neutral and as it stands. Kicks are tried until one that takes it off and one that doesn't lie within 6%. That assumes that a stronger kick never does less, which can fail where the atom runs into others or can take them with it. Where that seemed likely, a weaker kick was tried too.", "limits": "This is one site and one direction, and counts only the first flight. What leaves is taken to be neutral, and the electrons stay in their lowest state that was found. Their total spin is free to change, which a real flight may be too quick for, and would then cost more. There are no vibrations, which would spread the threshold, and no spin–orbit coupling, which would lower it for a heavy open-shell atom. It isn't the ion energy at which sputtering begins, since an ion passes on only part of its energy, and that has to be turned outwards.", "check_against_measurements": "Three thresholds in r²SCAN were checked against electron-beam damage. A threshold's largest part is the energy to free an atom, which was checked by 24 elements' cohesive energies, without zero-point or spin–orbit terms. In r²SCAN those are a mean of 0.36 eV (6%) off, and the differences between elements 0.51 eV (25%), of which 94% have the right sign. The three thresholds meet the marks that were set beforehand, but those differences miss theirs, of 20%, so a comparison between elemental solids is rough. Mo's own cohesive energy is 5.70 eV, 16.5% under the measured one (Kittel, 2005). Its bonds to other elements weren't checked.", "slab": "Mo₅₆Cl₄, over 79 Å². The slab was cut from the bulk crystal, with 7 atomic layers. The lowest 2 are held at the bulk's places. The modified layer is the lowest, in r²SCAN+rVV10 in our DFT code, of those that learned potentials proposed after 8,140 trial structures. A plasma leaves a layer that is less ordered, and often thicker. Its lattice is r²SCAN+rVV10's, from our DFT code. Its free atoms were relaxed in r²SCAN in VASP, to a largest force of 0.04 eV/Å.", "threshold_in_r²SCAN": {"eV": 7.97, "between_eV": [7.76, 8.187], "found": "as the middle of those two kicks, to within 2.7%", "the_Mo_leaves_just_above_it_as": "MoCl", "ratio_to_the_frozen_removal_energy": 1.06}, "the_kicked_atoms": {"about": "In r²SCAN, before the kick. Bonds are judged by distance, up to 1.25 times the covalent radii's sum, but none is counted between a compound's cations, and only one for an H on a non-metal. Bader's charges scatter by about 0.1 e between like atoms.", "kicked_mass_Da": 131.4, "depth_of_the_Mo_under_the_highest_atom_Å": 2.12, "bonds_to_the_rest_Å": {"Mo–Mo": [2.44, 2.64, 2.66, 2.75, 2.83, 2.95, 3.12, 3.55, 3.7], "Cl–Mo": [2.49]}, "bonds_within_the_group_Å": {"Mo–Cl": [2.49]}, "Bader_charges_e": {"the_kicked_Mo": 0.24, "the_whole_group": -0.35, "mean_of_the_atoms_that_hold_it": {"Mo": 0.12}}}, "frozen_removal_energy": {"about": "The energy to take the kicked atoms far away with every atom frozen, theirs and the slab's, as single points on the r²SCAN structure. The slab and the free atoms are each neutral, and each the lowest that a few starting spins led to. The other methods start from r²SCAN's electronic states, and only rVV10 has long-range dispersion. Nothing relaxes, so it's more than a desorption energy.", "eV": {"r²SCAN": 7.53, "r²SCAN+rVV10": 8.05, "PBEsol": 8.89, "RPBE": 6.84}, "the_methods": "agree that it costs energy", "spread_eV": 2.05, "spread_%_of_r²SCAN's": 27.2, "moments_in_r²SCAN_μB": {"free MoCl": 5, "the slab that is left": 0.01}}, "trials_in_r²SCAN": [{"kick_eV": 7.76, "outcome": "the Mo turned back", "after_fs": 463, "steps_calculated": 116, "highest_rise_of_the_group's_centre_Å": 4.1, "gained_by_changes_of_spin_state_eV": 0.01, "drift_of_the_total_energy_%_of_the_kick": -0.3}, {"kick_eV": 8.187, "outcome": "MoCl leaves", "after_fs": 283, "steps_calculated": 76, "highest_rise_of_the_group's_centre_Å": 4.43, "kinetic_energy_along_the_normal_eV": 0.36, "binding_that_remains_eV": 0.16, "spare_eV": 0.22, "gained_by_changes_of_spin_state_eV": 0.06, "drift_of_the_total_energy_%_of_the_kick": -0.1}, {"kick_eV": 10.84, "outcome": "MoCl leaves", "after_fs": 168, "steps_calculated": 60, "highest_rise_of_the_group's_centre_Å": 4.6, "kinetic_energy_along_the_normal_eV": 3.15, "binding_that_remains_eV": 0.14, "spare_eV": 3.04, "gained_by_changes_of_spin_state_eV": 0.03, "drift_of_the_total_energy_%_of_the_kick": -0.3}], "the_slowest_flight_that_left": {"about": "In r²SCAN, after the kick of 8.187 eV. The rise, the kinetic energy and the pull are along the normal, for the centre of mass of the kicked atoms with any ligands that hung on them, less any that have broken away. Their moment is that within the PAW spheres, which hold only part of it.", "columns": ["fs", "rise_Å", "kinetic_energy_eV", "the_cell's_potential_energy_eV", "pull_back_eV_per_Å", "moment_μB"], "rows": [[15.91, 0.53, 6.84, 1.32, 3.9, 0.0], [33.62, 1.05, 4.98, 2.99, 3.08, 2.46], [53.78, 1.56, 3.64, 4.19, 2.31, 3.11], [76.45, 2.04, 2.65, 5.07, 1.77, 3.49], [105.03, 2.55, 1.85, 5.84, 1.37, 3.82], [135.85, 3.02, 1.28, 6.25, 1.12, 3.9], [176.04, 3.51, 0.81, 6.65, 0.83, 3.92], [229.62, 4.02, 0.48, 6.94, 0.4, 4.02]], "hardest_pull_eV_per_Å": 4.23, "at_a_rise_of_Å": 0.79, "as_MoCl_comes_clear": {"angle_from_the_normal_deg": 41, "kinetic_energy_of_its_sideways_motion_eV": 0.28, "kinetic_energy_of_its_rotation_and_vibration_eV": 0.28, "kinetic_energy_of_the_slab_eV": 0.27, "largest_move_of_an_atom_of_the_slab_Å": 0.27}}, "tests_of_the_method": {"The frozen removal energy in r²SCAN on a shifted 4×4 mesh": {"eV": 7.52, "difference_eV": -0.01, "difference_%": -0.1}}, "structure": {"about": "In Å, with atoms counted from 0.", "cell": [[8.893, 0.0, 0.0], [0.0, 8.893, 0.0], [0.0, 0.0, 25.5]], "symbols": ["Mo", "Mo", "Mo", "Mo", "Mo", "Mo", "Mo", "Mo", "Mo", "Mo", "Mo", "Mo", "Mo", "Mo", "Mo", "Mo", "Mo", "Mo", "Mo", "Mo", "Mo", "Mo", "Mo", "Mo", "Mo", "Mo", "Mo", "Mo", "Mo", "Mo", "Mo", "Mo", "Mo", "Mo", "Mo", "Mo", "Mo", "Mo", "Mo", "Mo", "Mo", "Mo", "Mo", "Mo", "Mo", "Mo", "Mo", "Mo", "Mo", "Mo", "Mo", "Mo", "Mo", "Mo", "Mo", "Mo", "Cl", "Cl", "Cl", "Cl"], "positions": [[0.0, 2.223, 2.0], [2.223, 4.446, 2.0], [0.0, 6.67, 2.0], [2.223, 0.0, 2.0], [4.446, 2.223, 2.0], [6.67, 4.446, 2.0], [4.446, 6.67, 2.0], [6.67, 0.0, 2.0], [0.0, 0.0, 3.572], [2.223, 2.223, 3.572], [0.0, 4.446, 3.572], [2.223, 6.67, 3.572], [4.446, 0.0, 3.572], [6.67, 2.223, 3.572], [4.446, 4.446, 3.572], [6.67, 6.67, 3.572], [-0.006, 6.67, 5.114], [2.229, 0.0, 5.114], [-0.006, 2.224, 5.114], [2.229, 4.446, 5.114], [4.44, 6.67, 5.114], [6.675, -0.001, 5.114], [4.44, 2.224, 5.114], [6.675, 4.446, 5.114], [-0.006, 4.448, 6.699], [2.227, 6.669, 6.7], [-0.006, 0.001, 6.699], [2.227, 2.222, 6.699], [4.441, 4.448, 6.7], [6.674, 6.669, 6.7], [4.441, 0.001, 6.699], [6.674, 2.222, 6.7], [0.003, 2.224, 8.247], [2.218, 4.447, 8.247], [0.003, 6.67, 8.248], [2.218, 0.0, 8.247], [4.45, 2.224, 8.247], [6.664, 4.446, 8.247], [4.45, 6.67, 8.247], [6.665, 0.0, 8.247], [0.012, -0.003, 9.841], [2.211, 2.227, 9.841], [0.011, 4.443, 9.841], [2.21, 6.674, 9.841], [4.458, -0.003, 9.841], [6.657, 2.227, 9.842], [4.458, 4.443, 9.841], [6.657, 6.673, 9.841], [-0.318, 6.61, 11.352], [2.542, 0.059, 11.351], [-0.318, 2.164, 11.352], [2.54, 4.505, 11.351], [4.129, 6.609, 11.352], [6.988, 0.058, 11.352], [4.129, 2.163, 11.352], [6.986, 4.506, 11.351], [-1.107, 5.554, 13.467], [3.339, 5.553, 13.468], [3.342, 1.106, 13.468], [7.786, 1.109, 13.468]], "held_atoms": [0, 1, 2, 3, 4, 5, 6, 7, 8, 9, 10, 11, 12, 13, 14, 15], "kicked_atoms": [48, 56], "direction_of_the_kick": [0, 0, 1], "moves_of_over_0.2_Å_by_the_end_of_the_trial_at_8.187_eV": {"Mo 48": [-1.78, -0.89, 4.52], "Mo 50": [0.21, -0.14, 0.02], "Mo 55": [-0.1, 0.02, -0.17], "Cl 56": [0.31, 0.86, 4.2], "Cl 57": [-0.18, 0.19, 0.05], "Cl 59": [0.11, -0.19, -0.04]}}, "run_times": ["r²SCAN relaxation in VASP (60 atoms): 2,229 s on 32 vCPUs (AMD EPYC).", "single point in VASP (r²SCAN), 6 runs (58 to 60 atoms): 322 to 1,801 s each on 32 vCPUs (AMD EPYC, Intel Xeon).", "single points of a free atom or molecule in VASP, in several spin states (r²SCAN), 3 runs (2 atoms): 266 to 468 s each on 16 vCPUs (AMD EPYC, Intel Xeon).", "a leg of a r²SCAN trajectory in VASP, 10 runs (60 atoms): 1,161 to 5,974 s each on 32 vCPUs (AMD EPYC, Intel Xeon).", "single points in VASP (r²SCAN, r²SCAN+rVV10, PBEsol, RPBE), 2 runs (58 to 60 atoms): 455 to 465 s each on 32 vCPUs (AMD EPYC).", "single points of a free atom or molecule in VASP, in several spin states (r²SCAN, r²SCAN+rVV10, PBEsol, RPBE) (2 atoms): 397 s on 16 vCPUs (AMD EPYC).", "r²SCAN single point in VASP, with Bader's charges by critic2 (60 atoms): 383 s on 32 vCPUs (Intel Xeon)."]}